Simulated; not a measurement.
{"formula": "C8H12Br4", "space_group": "P2_1/c", "property": "relaxed structure and formation energy", "method": {"name": "r²SCAN+rVV10", "program": "dft", "known_error": "On molecular and organic crystals with hydrogen in our tests, none with a Hubbard U, it put 14 formation energies 0.1 eV per atom below their measured enthalpies, and made volumes 5% too small, on average. Its competing phases and elements may have used any of our builds. Put on one zero, their energies agreed within 0.13 meV per atom in nine of ten, but about one magnetic run in fifty ended in another state."}, "notes": ["A learned potential took the relaxation's first steps, and DFT finished it. No distortion of lower symmetry was looked for, except any that an order of spins or orbitals brings, so the crystal may be unstable against one.", "The hull is built from a list of measured and predicted phases of these elements, in the same method. Most of those were relaxed by a learned potential and then loosely by DFT, which in a few left the potential's cell as it was.", "The formation energy leaves out zero-point energy, which matters with so much hydrogen.", "The cohesive energy is relative to free atoms, and not to free molecules.", "An organic compound can lie far above the hull and still keep, since its bonds change only over high barriers.", "The groups are judged by their atoms' distances, and leave out bonds to metals.", "A label such as C1 counts that element's sites, in the structure's order.", "The formation energy is relative to graphite, H₂ molecules and solid Br₂.", "Our list of phases has no other structure of this formula, so none was compared.", "In a crystal of molecules, the gap in r²SCAN+rVV10 was typically 35 to 45% narrower than by G₀W₀ in our tests."], "structure": {"cell": {"a": 7.294, "b": 9.596, "c": 9.121, "beta": 118.08}, "sites": [["C", "4e", 0.0133, 0.0689, 0.409], ["C", "4e", 0.0565, 0.0326, 0.2683], ["C", "4e", 0.1708, 0.0037, 0.5779], ["C", "4e", 0.2982, 0.1058, 0.7122], ["H", "4e", 0.0052, 0.182, 0.418], ["H", "4e", 0.0532, 0.5785, 0.7431], ["H", "4e", 0.2045, 0.075, 0.2868], ["H", "4e", 0.2046, 0.1822, 0.7354], ["H", "4e", 0.2731, 0.5729, 0.0648], ["H", "4e", 0.4072, 0.0561, 0.8278], ["Br", "4e", 0.1542, 0.6163, 0.4419], ["Br", "4e", 0.4729, 0.2185, 0.6447]], "relaxed_in": "r²SCAN+rVV10", "before_relaxation": {"source": "a measured one from the Crystallography Open Database", "space_group": "P2_1/c", "cell": {"a": 7.41, "b": 9.742, "c": 9.181, "beta": 118.32}, "sites": [["C", "4e", 0.0117, 0.0676, 0.4086], ["C", "4e", 0.051, 0.0325, 0.2675], ["C", "4e", 0.1687, 0.0039, 0.5759], ["C", "4e", 0.2952, 0.1053, 0.7099], ["H", "4e", 0.0054, 0.1694, 0.4193], ["H", "4e", 0.0498, 0.5685, 0.7551], ["H", "4e", 0.1885, 0.0663, 0.2917], ["H", "4e", 0.2036, 0.1671, 0.7305], ["H", "4e", 0.2577, 0.5653, 0.0601], ["H", "4e", 0.3835, 0.0557, 0.8138], ["Br", "4e", 0.157, 0.6146, 0.4399], ["Br", "4e", 0.4665, 0.2139, 0.6421]]}}, "values": {"formation_energy_eV_per_atom": -0.098, "energy_above_hull_meV_per_atom": 98, "cohesive_energy_eV_per_atom": 4.08, "band_gap_eV": 4.89, "gap_is_direct": false, "least_direct_gap_eV": 4.96, "density_g_per_cm3": 2.52, "volume_Å3_per_atom": 11.73, "magnetic_order": "none", "covalent_groups_of_non_metals_per_formula_unit": {"C8H12Br4": 1}, "dimensions_of_bonding": 0, "is_polar": false, "nearest_neighbours_Å": {"C–H": 1.09, "C–Br": 1.98}, "neighbours": {"C1 and C3": "1 H at 1.09 Å and 3 C at 1.50 to 1.57 Å", "C2 and C4": "2 H at 1.09 Å (109 to 110° apart), 1 C at 1.50 Å and 1 Br at 1.98 Å (C–C–Br 110 to 111°)", "H1, H2, H3, H4, H5 and H6": "1 C at 1.09 Å", "Br1 and Br2": "1 C at 1.98 Å"}, "lowest_mixture_of_other_formulas": [{"formula": "CH4", "space_group": "I-43m", "share_of_atoms": 0.417, "formation_energy_eV_per_atom": -0.258, "structure_is_from": "the Materials Project"}, {"formula": "HBr", "space_group": "Cmc2_1", "share_of_atoms": 0.333, "formation_energy_eV_per_atom": -0.264, "structure_is_from": "the Materials Project"}, {"formula": "C", "share_of_atoms": 0.25}], "energy_above_that_mixture_meV_per_atom": 98}, "measured": ["Measured at 143 K: a = 7.410 Å, b = 9.742 Å, c = 9.181 Å and β = 118.32° (Kelch et al., Acta Crystallographica C, 2013; COD 2018963). The relaxed volume is 3.5% smaller. In the measured cell, the relaxed fractional coordinates put every atom but H within 0.07 Å of its measured place, and every H within 0.17 Å. A measured place of H is often rough, above all where it was found with X-rays, which hardly see H and put it too near the atom that it is bonded to.", "Measured: volume 12.15 Å³/atom (143 K, diffraction)."], "notes_on_the_results": {"notes": ["The strongest bonds, judged by their lengths, form separate C₈H₁₂Br₄ groups, and the shortest contact between those is H–H at 2.38 Å. Between atoms other than H it is Br–Br at 3.54 Å.", "No moments survive from a start with parallel spins.", "The band gap is indirect, from the zone-boundary point k = (0.5, 0, 0) to a point near k = (0.19, 0.02, −0.55). The least direct gap lies at the zone-boundary point k = (0.5, 0, 0). Here k is in the reciprocal axes of the conventional cell."]}, "run_times": {"relaxation_and_ground_state": ["The learned potential PET-MAD, first guess at the structure, which DFT may not use (48 atoms): 24 s on 4 vCPUs (AMD EPYC).", "r²SCAN+rVV10 single point (48 atoms, 20 k-points, spin-polarised): 13 s on 16 vCPUs (AMD EPYC).", "r²SCAN+rVV10 relaxation, 2 runs (48 atoms): 11 s (72 k-points, 2 steps) and 30 s (20 k-points, 11 steps) on 16 vCPUs (AMD EPYC).", "r²SCAN+rVV10 single point with band energies, 3 runs (48 atoms, 20 k-points): from 12 s (bands at 27 k-points) to 16 s (bands at 71 k-points) on 16 vCPUs (AMD EPYC), summing to 43 s.", "Together these used 27 vCPU-minutes."]}}